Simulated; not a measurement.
{"property": "adsorption energy", "adsorbate": "HtBu-amd", "adsorbate_name": "N,N'-di-tert-butylacetamidine", "adsorbate_formula": "C10H22N2", "surface": "bare Cu(111)", "definition": "The energy of the slab with one adsorbate, less those of the relaxed clean slab and the free adsorbate, so that a negative one means binding. It has no zero-point, thermal or spin–orbit term.", "method": "Plane-wave PAW DFT, with a dipole correction and Gaussian smearing of 0.2 eV, extrapolated to none. r²SCAN+rVV10 relaxed the slabs at a cutoff of 570 eV with a shifted 2×2 mesh, and their energies are single points with a shifted 3×3 mesh. rev-vdW-DF2 and vdW-DF2 each relaxed the lowest structure and its references again, with no search of its own (so a looser form may be lower in it) and with the slab scaled to its own lattice, at 510 eV (570 for vdW-DF2). The free adsorbate is in a box, at Γ with 0.01 eV of smearing, relaxed from a conformer that the learned potential OrbMol chose. The DFT code's cutoffs are the middle of a smooth edge, and its single points have its search for lower electronic states. The slab's runs have no spin.", "slab": "The slab was cut from the bulk crystal, with 4 atomic layers. The lowest 2 are held at the bulk's places. Its pattern was then repeated in a wider cell. Its cell has 108 Cu, and one adsorbate on one side, which is 0.67 per nm².", "search": "The learned potential PET-MAD with D3 and another learned potential proposed poses from 240 starts and 48 further moves. DFT took a few steps in 10 trials, and went on to relax 4. The search was for the whole molecule, and didn't look for its reactions, whose products may lie much lower. Starts were put in contact, so a barrier may lie between the gas and a structure here.", "known_errors": "Against 16 measured energies of NH₃ and small organic molecules on Cu, Ag, Au and Pt, r²SCAN+rVV10 failed our check. It missed them by 0.22 eV on average (31% of their mean), always binding too strongly, and changes between like cases by 0.22 eV (42%). The other methods' errors in the energies were 11% in rev-vdW-DF2, 34% in vdW-DF2 and 55% in RPBE (4 cases). Against the RPA on its own structures, on Cu, Ru, Mo and TiN, r²SCAN+rVV10 bound molecules more strongly by 0.42 eV on average (44%, in 38 cases), and atoms and radicals by 0.45 eV (12%, in 17). rev-vdW-DF2 did so by 21% and 13%. In 70 random cases, two searches that were at least as thorough as this one differed by over 0.05 eV in five (by up to 1.2 eV, or about 50%), and in a sixth only one of them found a minimum with the molecule whole. So a lower structure is missed in a few per cent or more. In 25 cases, 1.3 to 2 times the area moved the energy by 0.02 eV on average (1%), and 0.19 at most. On ten metallic faces two more held layers moved CO's and O's energies by 0.06 eV on average (2%), and by 0.13 at most.", "adsorption_energy_eV": {"r²SCAN+rVV10": -1.07, "rev-vdW-DF2": -0.76, "vdW-DF2": -0.65}, "agreement": "The 3 functionals agree on the sign. They span 0.42 eV, or 39% of r²SCAN+rVV10's value.", "log10_of_the_desorption_rate_per_s": {"about": "Only an estimate, which takes the binding energy for the barrier. Its prefactor of 1e16 per second is assumed, and could be off by two or three powers of ten. Each 0.1 eV of error in the energy is about another, and r²SCAN+rVV10 mostly binds too strongly, so the true rate is probably higher, and may lie outside the range. A reaction may come first.", "150 °C": {"r²SCAN+rVV10": 3, "range_over_the_functionals": [3, 8]}, "300 °C": {"r²SCAN+rVV10": 7, "range_over_the_functionals": [7, 10]}}, "in_r²SCAN+rVV10": {"geometry": {"about": "A bond here is a distance within 0.4 Å of the sum of two covalent radii, or 0.3 Å with H.", "binding": "1 of its N is bonded to 1 Cu of the surface.", "bonds_to_the_surface": {"adsorbate N (which had bonds to 2 C and 1 H) to surface Cu": {"ang": [2.3], "bond_index_ICOBI": [0.14]}}, "height_of_its_lowest_N_over_the_outermost_Cu_ang": 2.5, "its_most_changed_bonds_free_and_adsorbed_ang": {"C–N": [[1.374, 1.442], [1.47, 1.521], [1.278, 1.267], [1.462, 1.47]], "N–H": [[1.005, 1.017]], "C–C": [[1.53, 1.519], [1.517, 1.51], [1.527, 1.521], [1.534, 1.529]]}, "angles_free_and_adsorbed_deg": {"at its bonded N": [[115.6, 115.9, 127.3], [105.8, 107.7, 115.8]]}, "largest_move_in_the_slab_but_for_H_ang": {"Cu": 0.22}, "shortest_distance_to_its_periodic_images_ang": 5.12}, "parts_of_the_energy_eV": {"straining_the_slab": 0.11, "straining_the_adsorbate": 0.43, "between_its_periodic_images_without_the_slab": -0.01, "joining_the_two_in_those_shapes": -1.6}, "rVV10's_term_within_the_whole_eV": -0.85, "bader_charges_e": {"net_on_the_adsorbate's_atoms": 0.02, "at_its_closest_bonds_before_and_after": {"adsorbate N (which had bonds to 2 C and 1 H)": [-1.2, -1.04], "surface Cu": [-0.03, 0.14]}}, "dipole_of_the_free_adsorbate_debye": 2.19, "work_function_clean_and_covered_eV": [4.94, 3.77], "d_band_centre_of_the_clean_site_from_the_fermi_level_eV": {"Cu": -2.6}, "structure": {"about": "In Å, from the slab's nearest atom, with z along the outward normal.", "cell_ang": [[13.081, 0.0, 0.0], [-6.541, 11.329, 0.0], [0.0, 0.0, 30.0]], "adsorbate": ["C -2.97 3.70 3.25", "C -3.25 2.24 2.97", "N -4.33 1.59 3.12", "C -5.56 2.06 3.77", "C -5.36 1.92 5.28", "C -6.02 3.48 3.44", "C -6.65 1.08 3.34", "N -2.10 1.50 2.53", "C -1.64 0.38 3.46", "C -0.19 0.07 3.10", "C -1.68 0.88 4.91", "C -2.49 -0.87 3.31", "H -3.72 4.35 2.82", "H -2.00 4.01 2.84", "H -2.94 3.87 4.33", "H -4.57 2.58 5.64", "H -5.09 0.89 5.54", "H -6.28 2.17 5.81", "H -5.94 3.68 2.37", "H -5.47 4.25 3.98", "H -7.08 3.59 3.71", "H -6.87 1.20 2.26", "H -7.58 1.26 3.88", "H -6.34 0.05 3.49", "H -1.32 2.14 2.47", "H 0.44 0.97 3.12", "H 0.22 -0.66 3.80", "H -0.13 -0.37 2.10", "H -2.70 1.10 5.23", "H -1.07 1.78 5.03", "H -1.28 0.11 5.57", "H -3.54 -0.67 3.55", "H -2.10 -1.66 3.95", "H -2.46 -1.23 2.27"], "nearest_atoms_of_the_slab": ["Cu 0.00 0.00 0.00", "Cu -6.57 1.26 0.02", "Cu -2.20 -1.27 0.01", "Cu -2.19 1.27 0.25", "Cu -6.56 3.79 0.02", "Cu 0.00 2.55 0.01", "Cu -2.18 3.81 0.00", "Cu -4.37 5.05 0.01", "Cu -0.01 -2.52 0.02", "Cu -4.39 2.53 0.02", "Cu -8.74 0.00 0.02", "Cu -4.40 0.00 0.04", "Cu -8.74 2.53 0.02", "Cu 2.17 -1.26 0.02", "Cu -4.38 -2.52 0.03", "Cu -6.56 -1.26 0.03", "Cu -2.20 -3.78 0.03", "Cu 2.17 1.27 0.02", "Cu -6.56 6.30 0.03", "Cu -0.01 5.05 0.04", "Cu -2.20 6.31 0.03", "Cu -8.74 5.04 0.03"]}}, "as_the_other_functionals_relaxed_it": {"rev-vdW-DF2": {"lattice_longer_by_percent": 1.3, "binding": "Its H is near enough to the surface's Cu for a long or partial bond.", "distance_from_its_H_to_Cu_ang": 2.25}, "vdW-DF2": {"lattice_longer_by_percent": 5.4, "binding": "No atom of it is within bonding distance of the surface, and it has no ordinary hydrogen bond.", "distance_from_its_H_to_Cu_ang": 2.47}}, "orbital_levels_from_the_vacuum_eV": {"about": "An empty level within 1.2 eV of the vacuum is left out.", "r²SCAN+rVV10": {"free_adsorbate": {"highest_filled": -5.12}}}, "runs_below": "They are those on the slab with its adsorbate, and any that ran out of memory. The references' had like inputs, and are left out with their warnings. The first steps were stopped after six on purpose, which the DFT code can call a failure.", "run_times": ["relaxations with a learned potential, and not DFT (142 atoms): 51 s on one shared H100.", "search for poses with the learned potential PET-MAD-S 1.6.0 and D3 (142 atoms): 2,712 s on 16 vCPUs (AMD EPYC).", "r²SCAN+rVV10 first steps from several poses in the DFT code, 3 runs (142 atoms): 1,952 to 3,386 s each on 8 vCPUs (AMD EPYC).", "r²SCAN+rVV10 relaxation, 4 runs (142 atoms): 762 to 1,988 s each on 8 vCPUs (AMD EPYC).", "r²SCAN+rVV10 single point, 3 runs (142 atoms): 667 to 1,258 s each on 16 vCPUs (AMD EPYC).", "rev-vdW-DF2 relaxation (142 atoms): 819 s on 8 vCPUs (AMD EPYC).", "rev-vdW-DF2 single point (142 atoms): 161 s on 16 vCPUs (AMD EPYC).", "run in the DFT code that needed more memory: 183 s on 8 vCPUs (AMD EPYC).", "vdW-DF2 relaxation (142 atoms): 740 s on 16 vCPUs (AMD EPYC).", "vdW-DF2 single point (142 atoms): 132 s on 32 vCPUs (AMD EPYC)."]}